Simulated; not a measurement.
{"material": "Cu₆Sn₅ with Ag on 4 of 12 Cu sites", "family": "alloyed compounds of solder joints and wire bonds", "design": {"compound": "Cu6Sn5", "pad_additive": "Ag", "pad_percent": 30, "solder_additive": "none", "solder_percent": 50}, "formula": "Cu4Ag2Sn5", "started_from": "a measured structure of the plain compound (Larsson et al., Acta Crystallographica B, 1994; Crystallography Open Database 2101211)", "space_group_of_that_start": "C2/c", "method": "r²SCAN, at 0 K, with the cell and atoms relaxed and without spin–orbit coupling", "check_against_measurements": {"summary": "For plain compounds the change of volume passed its check against diffraction, where differences between two missed by 1.6 percentage points (root mean square, 106 crystals), or 2.1 for those of Fe and Co (19). So did an additive's effect on it in alloys without Fe or Co, missing by 0.8 in 10 series. The heat was compared with calorimetry on 52 crystals, and on 11 additions, whose effects it missed by 3.7 kJ for each mole of atoms, against a bar of 2.5, and the energy above rivals is unchecked.", "properties": {"change of volume": {"bar": "missed, with an error in an additive's effect of 1.01 percentage points in alloys with Fe or Co, the only ones that missed, against a bar of 1 and 1.7 for predicting no change", "least_change_taken_as_resolved": "2.2 percentage points"}, "heat of reaction": {"bar": "missed, with an error in a change of 11 kJ for each mole of atoms, against a bar of 8 and 27 for predicting no change", "least_change_taken_as_resolved": "11.1 kJ/mol of atoms"}}}, "warnings": "The compound is in the lowest of the ordered structures that were tried, which isn't always the one that is known, and it may form only when hot or under pressure. Most measured compounds of Cu, Ni, Fe and Co give out more heat than is calculated, so a positive heat needn't mean that one doesn't form. The rivals are the elements and a list of binary compounds, calculated in the same way, with no solid solutions or ternary compounds. Phonons aren't tested.", "volume_change_on_forming_from_the_solid_elements_percent": -3.19, "heat_of_formation_kJ_per_mole_of_atoms": -0.12, "energy_above_its_rivals_kJ_per_mole_of_atoms": 3.83, "rivals_lowest_mixture_by_shares_of_the_atoms": {"Sn": 0.03, "Ag3Sn": 0.242, "CuSn": 0.727}, "largest_move_of_an_atom_on_relaxing_angstrom": 0.19, "largest_strain_of_the_cells_shape_percent": 1.2, "passes_the_test_of_stability": true, "test_of_stability": "On relaxing, no atom moves by over 0.6 Å and the cell's shape strains by at most 12%. The crystal also lies at most 5 kJ for each mole of atoms above its rivals, or, if the compound without additives already lies above its own rivals, at most 5 kJ more than that.", "volume_cubic_angstrom_per_atom": 19.2, "density_g_per_cm3": 8.361, "structure_before_relaxing": {"cell_angstrom": [[6.7795, 0.0, 0.0], [2.662, 6.235, 0.0], [1.2895, 0.8515, 9.9703]], "symbols": ["Ag", "Ag", "Cu", "Cu", "Cu", "Cu", "Cu", "Cu", "Ag", "Ag", "Cu", "Cu", "Sn", "Sn", "Sn", "Sn", "Sn", "Sn", "Sn", "Sn", "Sn", "Sn"], "fractional_positions": [[0.0, 0.0, 0.0], [0.0, 0.0, 0.5], [0.1667, 0.8333, 0.25], [0.8333, 0.1667, 0.75], [0.3862, 0.4138, 0.2], [0.6138, 0.5862, 0.8], [0.5862, 0.6138, 0.3], [0.4138, 0.3862, 0.7], [0.811, 0.7972, 0.8917], [0.189, 0.2028, 0.1083], [0.2028, 0.189, 0.6083], [0.7972, 0.811, 0.3917], [0.8057, 0.1943, 0.25], [0.1943, 0.8057, 0.75], [0.2389, 0.5445, 0.4666], [0.7611, 0.4555, 0.5334], [0.4555, 0.7611, 0.0334], [0.5445, 0.2389, 0.9666], [0.9551, 0.6217, 0.1442], [0.0449, 0.3783, 0.8558], [0.3783, 0.0449, 0.3558], [0.6217, 0.9551, 0.6442]]}, "structure_after_relaxing": {"cell_angstrom": [[6.7684, 0.0673, 0.0138], [2.72, 6.259, 0.0059], [1.3169, 0.8646, 10.0169]], "symbols": ["Ag", "Ag", "Cu", "Cu", "Cu", "Cu", "Cu", "Cu", "Ag", "Ag", "Cu", "Cu", "Sn", "Sn", "Sn", "Sn", "Sn", "Sn", "Sn", "Sn", "Sn", "Sn"], "fractional_positions": [[0.0, 0.0, 0.0], [-0.0, 0.0, 0.5], [0.16487, 0.83156, 0.25594], [0.83513, 0.16844, 0.74406], [0.3797, 0.42524, 0.21078], [0.6203, 0.57476, 0.78922], [0.57414, 0.62311, 0.30316], [0.42586, 0.37689, 0.69684], [0.80175, 0.79645, 0.88823], [0.19825, 0.20355, 0.11177], [0.19959, 0.19738, 0.60601], [0.80041, 0.80262, 0.39399], [0.7928, 0.19454, 0.255], [0.2072, 0.80546, 0.745], [0.23211, 0.54273, 0.46751], [0.76789, 0.45727, 0.53249], [0.45212, 0.73775, 0.03894], [0.54788, 0.26225, 0.96106], [0.9345, 0.63601, 0.15774], [0.0655, 0.36399, 0.84226], [0.38495, 0.05308, 0.35976], [0.61505, 0.94692, 0.64024]]}, "additives_sites": "One ordered arrangement, the lowest that the learned potential PET-MAD found on relaxing candidates. It also gave the starting volume.", "unused_percentage": "Where the design's additive is \"none\", nothing is added, and the percentage beside it has no effect.", "run_times": ["search of arrangements with the learned potential PET-MAD (22 atoms): 81 s on 16 vCPUs (AMD EPYC).", "r²SCAN relaxation of the cell (22 atoms): 397 s on 16 vCPUs (Intel Xeon).", "r²SCAN relaxation of the cell (22 atoms): 235 s on 60 vCPUs (AMD EPYC).", "r²SCAN bands in the DFT code (22 atoms): 60 s on 60 vCPUs (AMD EPYC)."]}